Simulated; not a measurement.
{"step": "CCO* → CO* + C*", "face": "Ir(211)", "about": "Part of a network of reactions for the thermal atomic layer deposition of Ir on itself. The slab was cut from the crystal at rev-vdW-DF2's lattice (a = 3.859 Å), and is 8.5 Å thick, with its lowest 50% of atoms held. It has (111) terraces three atoms wide, between (100) steps. In rev-vdW-DF2's tests of this slab with Cl, CO and an adatom, a finer k-mesh than the energies' moved an energy of adsorption by up to 0.008 eV (0.4%), a wider cell (where the site was the same) by 0.009 eV (0.5%), and more held layers by 0.02 eV (1.2%), where the percentages are of those energies' mean size.", "method": "Plane-wave PAW DFT in our DFT code. rev-vdW-DF2 made the structures and vibrations, from starts that learned potentials proposed, and r²SCAN+rVV10, optB88-vdW and RPBE are single points on those structures. optB88-vdW is close kin to rev-vdW-DF2, so their agreement shows little, and RPBE has no dispersion, so it binds large fragments too weakly. A star marks what is adsorbed. Each fragment is alone in its cell on a clean face, where a film that grows is crowded and rough. Energies are electronic, with no zero-point energy unless they say so. The slab is Ir72, with its lowest 36 atoms held, in a cell of 1.09 nm² by 25 Å, with a dipole correction. Its k-mesh is 2×2 shifted for structures and 3×3 shifted for energies, which are extrapolated from a Gaussian smearing of 0.2 eV. Each energy had a search for lower electronic states. rev-vdW-DF2's also tested for a magnet, and the other methods have spin only where it found one. Wavenumbers are with the slab held still, so by the reduced mass the stretch of a bond to one of its atoms is too low, by up to about half where that atom is much the lighter. Reactants and products are each at their lowest found, and apart, from runs that aren't among those timed here. Atoms count as bonded within 1.22 times the sum of their covalent radii plus 0.1 Å, and hollows of different stacking aren't told apart.", "search": "The learned potential PET-MAD began 18 scans and 40 guesses with the bonds half made, and refined the lowest, which it also tried at 24 other places. Another learned potential climbed from 32 copies of the lowest tops. DFT tried 2 of the lowest paths, and a lower one may exist. Moves between sites and conformers are taken to be faster than the step. One calculator jumped between all these structures, which is the likely cause of any warning on its trajectory's energy.", "known_errors": ["Against 15 barriers of small molecules on Ru, Rh, Ir and NiAl, derived from measurements (three are those of functionals that match molecular beams, one of them RPBE), the mean absolute error was 0.41 eV (46% of the mean size) in rev-vdW-DF2, 0.50 (55%) in r²SCAN+rVV10, 0.35 (39%) in optB88-vdW and 0.16 (18%) in RPBE. On average rev-vdW-DF2 put the 7 from the gas 0.56 eV (77%) too low, the 5 splittings on the surface 0.29 eV (31%) too low and the 3 recombinations 0.28 eV (22%) too high. In rev-vdW-DF2, 29 differences between them of over 0.2 eV (0.87 on average) were 58% off, and 86% had the right sign. So rev-vdW-DF2 missed our pass mark (0.2 eV and 25%, with differences under 50% off and 85% right in sign). RPBE met it. Trends between faces are barely tested. No measured case had a halogen, a precursor or a large ligand, or was on Mo or a silicide.", "No measured case had B, Si, P, a bare cluster or a C–C scission, and the error in an energy of formation grows with each atom.", "A random 162 steps were searched again on PET-MAD alone, about three times as hard and from another seed. In rev-vdW-DF2 its top was over 0.1 eV lower (about 14% of a typical barrier) in 24, and that much higher in 11. Only 10 of the lower ones were converged saddles that lead to the products, and those were at most 0.5 eV lower.", "As a test of the program alone, VASP made r²SCAN+rVV10 single points on the same structures for 1099 steps of smaller fragments without spin. Its barriers differed from our DFT code's by a mean 0.004 eV (0.6% of their mean size), and by at most 0.03."], "outcome": "The top is a saddle that was converged on DFT's forces, with a negative curvature along its mode. DFT relaxations from its two sides gave the structures before and after it. Those could stop at 0.05 eV/Å, so either may be a shelf and no true minimum.", "top_above_the_reactants_eV": {"rev-vdW-DF2": 0.35, "r²SCAN+rVV10": 0.32, "optB88-vdW": 0.31, "RPBE": 0.14, "range": "0.21 eV, 75% of their mean size (0.04 eV without RPBE)"}, "reaction_energy_eV": {"rev-vdW-DF2": -1.06, "r²SCAN+rVV10": -1.23, "optB88-vdW": -1.14, "RPBE": -1.28, "range": "0.22 eV, 19% of their mean size (0.17 eV without RPBE)", "signs": "agree"}, "rates": {"about": "By transition-state theory, at kT/h over the highest in free energy of the top and the two sides, with no tunnelling, diffusion or count of equivalent paths. Where two fragments meet, a constant is per site, and is to be multiplied by both coverages. The adsorbate's atoms vibrate harmonically on a rigid slab, with imaginary modes and those under 50 cm⁻¹ raised to that, which understates the entropy of what is loosely bound.", "°C": [200, 300, 400], "forward": {"rev-vdW-DF2_zero_point_change_to_the_top_eV": -0.03, "rev-vdW-DF2_prefactor_over_the_top_at_300_°C_per_s": "1.0e+13", "log10_rate_constant_per_s": {"rev-vdW-DF2": [9.6, 10.2, 10.7], "r²SCAN+rVV10": [9.9, 10.5, 10.9], "optB88-vdW": [10.0, 10.6, 11.0], "RPBE": [11.8, 12.0, 12.2], "range": [2.2, 1.8, 1.5], "range_without_RPBE": [0.4, 0.4, 0.3]}}, "backward": {"rev-vdW-DF2_zero_point_change_to_the_top_eV": -0.03, "rev-vdW-DF2_prefactor_over_the_top_at_300_°C_per_s": "2.8e+12", "log10_rate_constant_per_s": {"rev-vdW-DF2": [-2.2, 0.4, 2.2], "r²SCAN+rVV10": [-3.7, -0.8, 1.2], "optB88-vdW": [-2.6, 0.0, 1.9], "RPBE": [-2.4, 0.2, 2.1], "range": [1.5, 1.2, 1.0], "range_without_RPBE": [1.5, 1.2, 1.0]}}}, "in_rev-vdW-DF2": {"apart": {"CCO*": "C to 3 Ir; C to 1 Ir", "C*": "C to 3 Ir", "CO*": "C to 1 Ir"}, "along_the_path": {"before": {"eV_against_the_top_on_the_structures_mesh": -0.28, "parting_C1–C2_Å": 1.41, "bonded": "C to 3 Ir; C to 1 Ir"}, "top": {"eV_against_the_top_on_the_structures_mesh": 0.0, "parting_C1–C2_Å": 1.76, "bonded": "C to 3 Ir; C to 1 Ir"}, "after": {"eV_against_the_top_on_the_structures_mesh": -1.09, "parting_C1–C2_Å": 3.03, "bonded": "C to 3 Ir; C to 1 Ir"}}, "at_the_top": {"bonds_to_the_slab_Å": {"C1–Ir(s)": [1.93, 1.99, 2.08], "C2–Ir(s)": [1.93]}, "own_bonds_Å": {"C1–C2": 1.76, "C2–O3": 1.17}, "bader_charge_e": -0.53, "bader_charges_e": {"C1": -0.44, "C2": 0.96, "O3": -1.05}, "work_function_eV": {"clean": 5.53, "with_it": 5.83}, "d_band_centre_of_the_bonded_atoms_when_clean_eV": -2.03, "largest_move_of_a_slab_atom_Å": 0.17, "wavenumbers_cm-1": "458i 57 164 392 412 466 526 635 1881", "structure_Å": "C1 0.00 0.00 0.92; C2 -0.50 1.32 1.96; O3 -0.63 1.34 3.12; Ir(s) -0.88 -0.87 -0.65; Ir(s) -0.55 1.83 0.09; Ir(s) 1.74 0.01 0.07"}}, "run_times": ["a search for a fragment's poses with the learned potential PET-MAD (75 atoms): 380 s on 16 vCPUs (AMD EPYC).", "a search for a step's saddles with the learned potential PET-MAD (75 atoms): 380 s on 16 vCPUs (AMD EPYC).", "rev-vdW-DF2 search for a saddle and its ends in our DFT code, with the learned potential PET-MAD choosing the steps (75 atoms): 559 s on 16 vCPUs (AMD EPYC).", "rev-vdW-DF2 relaxation of a slab in our DFT code (72 atoms): 37 s on 16 vCPUs (AMD EPYC).", "rev-vdW-DF2 single point on a slab in our DFT code, with a search for lower electronic states, 3 runs (72 to 75 atoms): 23 to 998 s each on 16 vCPUs (AMD EPYC, Intel Xeon).", "r²SCAN+rVV10 single point on a slab in our DFT code, with a search for lower electronic states, 2 runs (72 to 75 atoms): 120 to 162 s each on 16 vCPUs (AMD EPYC).", "optB88-vdW single point on a slab in our DFT code, with a search for lower electronic states, 2 runs (72 to 75 atoms): 48 to 171 s each on 16 vCPUs (AMD EPYC, Intel Xeon).", "RPBE single point on a slab in our DFT code, with a search for lower electronic states, 2 runs (72 to 75 atoms): 37 to 50 s each on 16 vCPUs (AMD EPYC).", "searches for saddles and their ends with a learned potential, and not DFT (75 atoms): 12 s on one shared H100.", "rev-vdW-DF2 force constants of an adsorbate by finite differences in our DFT code (75 atoms): 345 s on 16 vCPUs (AMD EPYC)."]}